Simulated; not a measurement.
{"formula": "CaO", "space_group": "Fm-3m", "property": "the optical frequencies, with the atoms that move in each", "method": {"name": "lattice dynamics at Γ, starting from the crystal as relaxed in revPBE+D3", "program": "our DFT code", "run_in": "revPBE+D3", "as_run": ["Our DFT code calculated the vibrations at Γ by perturbation theory in revPBE+D3, for the relaxed crystal."], "in_general": "The harmonic frequencies at the zone centre of the primitive cell are calculated in the ground state's own method and magnetic order, for a metal or an insulator. They leave out the longitudinal shift, anharmonicity and the rest of the zone, so they can't show that a crystal is stable. Against 15 or more crystals' measurements, r²SCAN's and HSE06's highest frequency was typically 2 or 3% off, more if soft. Our DFT code gives the force constants, or VASP the forces on displaced atoms, from which our own scripts take them. The scripts impose the crystal's symmetry and the acoustic sum rule, and find the modes."}, "notes": ["Our DFT code calculated the vibrations at Γ by perturbation theory in revPBE+D3, for the relaxed crystal."], "values": {"lowest_optical_vibration_at_Γ_in_cm⁻¹": 280, "highest_vibration_at_Γ_without_the_longitudinal_shift_in_cm⁻¹": 280}, "structure": {"cell": {"a": 4.782}, "sites": [["Ca", "4a", 0, 0, 0], ["O", "4b", 0.5, 0.5, 0.5]], "relaxed_in": "revPBE+D3", "starting_structure": "a measured one from the Crystallography Open Database"}, "notes_on_the_results": {"notes": ["Optical vibrations at Γ in cm⁻¹: 280 (×3). Its kinetic energy is 71% O and 29% Ca. In a polar crystal these are the transverse frequencies.", "Each element's frequency in cm⁻¹, if one of its atoms moved in every primitive cell, all in step, with the other atoms held, as a root mean square over sites and directions: Ca 149 and O 236. That leaves out the forces between an atom and its own copies, the nearest 3.4 Å away, so an atom that moved alone could be far faster. The root mean square of all the frequencies at Γ, with the three acoustic ones as zero, is 198 cm⁻¹."]}, "run_times": {"this_calculation": ["Our DFT code, revPBE+D3 DFPT Γ-point phonons with their ground state (2 atoms, 7×7×7 k-mesh): 7 s on 4 vCPUs (Intel Xeon)."]}}